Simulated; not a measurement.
{"molecule": "MgCl(OEt)", "what": "The cross section and rate for the ionisation of chloro(ethoxo)magnesium by electrons, with its polarisability, in the gas", "formula": "C2H5ClMgO", "ligands": {"OEt": "ethoxo"}, "about": "Each species is calculated as one molecule in vacuum, in its lowest form found. Molecules are chosen to fill series, and some have never been made.", "series": ["The ions of MCl(OEt), in the gas", "The ions of Mg(OEt)X, in the gas", "The ions of MgClX, in the gas", "The ions of MgCl₂₋ₙ(OEt)ₙ, in the gas"], "method": {"structure": "The lowest form found of the neutral, a singlet, from starts that the learned potential OrbMol-v2 proposed. It was relaxed in ωB97X-D3(BJ), in PySCF.", "cross_section": "The binary-encounter-Bethe (BEB) model of Kim and Rudd (Phys. Rev. A 50, 3954), a formula with no fitted constant, on the binding and kinetic energies of Hartree–Fock orbitals from PySCF 2.15.1. Those are in def2-TZVP. The level with the largest share (98%) of the orbital that ωB97X-D3(BJ)'s ion lacks is moved to ωB97M-V's vertical ionisation energy, as is any that lies above that, and the others keep Hartree–Fock's energies, which are often too deep. The rates depend strongly on those levels, so they're rougher than the peak. It's the total over all the ions that a collision gives, but leaves out excitation followed by autoionisation. Orbitals of like energies are listed together. Atoms beyond Ne have that basis uncontracted, and SBKJC core potentials, after Huo and Kim (Chem. Phys. Lett. 319, 576). Ionisation from those cores is left out.", "on_G₀W₀'s_levels": "The same sum, on ωB97X-D3(BJ)'s orbitals in that basis, with their binding energies from PySCF's G₀W₀ (density-fitted, by analytic continuation), and with no level moved. Each estimates a band of the photoelectron spectrum, without spin–orbit coupling, though beyond about 20 eV a real band often breaks up into satellites. Levels that DFT puts deeper than 40 eV only keep DFT's energies, and are marked so. A level's make-up is Löwdin's, in the free atoms' orbitals.", "dipole_and_polarisability": "ωB97M-V without its VV10 term, in PySCF, with all electrons in x2c-TZVPPall and diffuse functions. The polarisability is the electronic part alone, from the dipole in small static fields."}, "checks_against_measurements": ["On 13 measured peak cross sections of main-group molecules (etchants, CO2 and halides of Si, Ga, Ge and Sn), BEB on Hartree–Fock's levels is off by a mean of 1.54 Å² (20.6%), and it misses the limits that were set beforehand (20% in values, 50% in their differences, and 85% of those with the right sign). Its mean signed error is -9.8%, and its largest is 3.71 Å². Its differences between related molecules are 38% off, and 10 of the 11 that are clearly not zero have the right sign. On those 13, BEB on G₀W₀'s levels is off by 22.7%, and misses the limits too. On 7 more (alcohols, oxides of nitrogen and C2H2), which are too few to judge, the two are off by 12.5% and 20.6%, or 16.1% and 19.5% with a rough value for SiMe4.", "The rates, and the cross sections away from the peak, aren't checked.", "On 240 measured photoelectron bands up to 20 eV, of 50 small closed-shell molecules with no metal (matched in order), G₀W₀ is off by a mean of 0.24 eV (1.6%) and at most 1.0 eV, which passes the limit of 3% that was set beforehand. On 58 measured first bands of closed shells, many with heavy atoms, G₀W₀ is off by a mean of 0.15 eV (1.3%) and at most 0.5 eV, which passes the limit of 3% that was set beforehand. Radicals' aren't checked.", "On 16 measured polarisabilities (of hydrides, halides, three metallocenes and OsO4), ωB97M-V is off by a mean of 0.31 Å³ (3.6%), which passes the limit of 6% that was set beforehand, as do its trends. It had no case like this one, so this counts as unchecked."], "vertical_ionisation_energy_eV": {"ωB97M-V": 9.77, "PBE0-D3(BJ)": 9.56, "r²SCAN-D4": 9.32, "B2GP-PLYP-D3(BJ)": 9.91, "CCSD(T)": 9.97}, "Hartree–Fock_orbitals_[binding_eV,kinetic_eV,electrons]": [[11.2, 50.0, 4, "moved to the ionisation energy"], [12.0, 21.7, 4], [13.1, 22.0, 2], [14.1, 32.3, 4], [15.4, 41.6, 2], [16.9, 40.3, 2], [17.1, 28.3, 2], [22.2, 39.4, 2], [26.9, 39.6, 2], [28.3, 14.3, 2], [35.0, 68.9, 2], [305.7, 436.0, 4], [557.8, 794.4, 2]], "BEB_cross_section_Å²": {"10 eV": 0.0463, "12 eV": 0.477, "15 eV": 1.97, "20 eV": 4.95, "30 eV": 9.02, "50 eV": 12.3, "70 eV": 13.0, "100 eV": 12.6, "200 eV": 9.88, "500 eV": 5.76, "1000 eV": 3.48}, "its_peak": {"eV": 72, "Å²": 13.0}, "BEB_rate_coefficient_for_Maxwellian_electrons_m³_per_s": {"kT = 2 eV": {"value": 3.2e-16, "with_the_methods'_highest_and_lowest_ionisation_energies": [2.9e-16, 3.9e-16]}, "kT = 3 eV": {"value": 2.7e-15, "with_the_methods'_highest_and_lowest_ionisation_energies": [2.5e-15, 3e-15]}, "kT = 5 eV": {"value": 1.8e-14, "with_the_methods'_highest_and_lowest_ionisation_energies": [1.7e-14, 1.9e-14]}, "kT = 10 eV": {"value": 9.1e-14, "with_the_methods'_highest_and_lowest_ionisation_energies": [9e-14, 9.5e-14]}}, "on_G₀W₀'s_levels": {"G₀W₀_levels_[binding_eV,kinetic_eV,electrons,make-up]": [[10.1, 52.8, 4, "71% O 2p"], [11.6, 21.8, 4, "99% Cl 3p"], [12.6, 22.7, 2, "89% Cl 3p"], [13.3, 32.2, 4, "48% C 2p, 36% H 1s"], [14.2, 40.6, 2, "56% C 2p, 30% O 2p"], [15.7, 40.9, 2, "40% O 2p, 36% C 2p"], [15.9, 27.6, 2, "59% C 2p, 25% H 1s"], [20.1, 40.8, 2, "30% C 2s, 30% H 1s"], [23.7, 41.2, 2, "49% C 2s, 27% H 1s"], [24.1, 14.4, 2, "95% Cl 3s"], [29.8, 68.7, 2, "65% O 2s"], [279.7, 435.5, 4, "99% C 1s", "DFT's"], [521.6, 793.8, 2, "100% O 1s", "DFT's"]], "BEB_cross_section_Å²": {"12 eV": 0.45, "15 eV": 2.16, "20 eV": 5.41, "30 eV": 9.82, "50 eV": 13.3, "70 eV": 13.9, "100 eV": 13.4, "200 eV": 10.5, "500 eV": 6.08, "1000 eV": 3.67}, "its_peak": {"eV": 71, "Å²": 13.9}, "BEB_rate_coefficient_for_Maxwellian_electrons_m³_per_s": {"kT = 2 eV": 3.2e-16, "kT = 3 eV": 2.8e-15, "kT = 5 eV": 1.9e-14, "kT = 10 eV": 9.9e-14}, "agreement": "Its first level, at 10.09 eV, is 3% above ωB97M-V's vertical ionisation energy. Its peak is 7% above that on Hartree–Fock's levels, and its rate at kT = 3 eV is 5% above theirs."}, "in_ωB97M-V": {"dipole_moment_D": 1.76, "mean_polarisability_Å³": 9.68}, "atoms_in_ωB97X-D3(BJ)_Å": "Mg 0.000 0.000 0.000; Cl 0.209 -0.004 -2.166; C 1.073 -0.615 3.701; C -0.216 -0.035 3.133; O -0.193 0.012 1.744; H 1.227 -1.633 3.333; H 1.930 -0.006 3.399; H 1.039 -0.644 4.794; H -1.068 -0.643 3.471; H -0.368 0.976 3.537", "run_times": ["ωB97X-D3(BJ) relaxations of a neutral species, with its vibrations, and its single points in four functionals and with spin–orbit coupling, and its ions at that structure, its Hartree–Fock orbitals and its dipole in small fields, in PySCF (10 atoms): 657 s on 4 vCPUs (AMD EPYC).", "ωB97X-D3(BJ) single points of a neutral and its cation, with the neutral's Hartree–Fock orbitals and G0W0 levels, in PySCF (10 atoms): 62 s on 4 vCPUs (AMD EPYC)."]}